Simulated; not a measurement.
{"formula": "CaSi2O5", "space_group": "C2/c", "property": "the elastic constants, and the bulk, shear and Young's moduli", "method": {"name": "small strains, starting from the crystal as relaxed in BEEF-vdW", "program": "VASP 6.6.1", "run_in": "BEEF-vdW", "as_run": ["VASP strained the relaxed crystal, in BEEF-vdW."], "by_quantity": ["bulk modulus: BEEF-vdW, Hill's mean"], "in_general": "The cell is strained slightly along each independent direction, its atoms are relaxed, and the elastic constants are read from the stresses, in the ground state's own method and magnetic order. The moduli are Hill's means for a dense polycrystal at 0 K. They say how a perfect crystal gives at first, and nothing of when it yields or breaks. Our DFT code, VASP or ABINIT gives the forces and stresses, and our own scripts fit the constants to them. Outside our DFT code they also relax the atoms, and they correct VASP's stress for its cutoff."}, "notes": ["VASP strained the relaxed crystal, in BEEF-vdW."], "caution": "Some of these results are doubtful; see the notes after them.", "structure": {"cell": {"a": 6.437, "b": 8.477, "c": 6.621, "beta": 113.44}, "sites": [["Ca", "4e", 0, 0.3286, 0.25], ["Si", "4a", 0, 0, 0], ["Si", "4e", 0, 0.6857, 0.25], ["O", "4e", 0, 0.0597, 0.25], ["O", "8f", 0.0953, 0.2007, 0.6037], ["O", "8f", 0.1965, 0.4334, 0.912]], "relaxed_in": "BEEF-vdW", "starting_structure": "a guess that was made from an entry of the Crystallography Open Database, and that a learned potential may have relaxed"}, "values": {"bulk_modulus_in_GPa": 160, "shear_modulus_in_GPa": 74, "Young's_modulus_in_GPa": 192}, "notes_on_the_results": {"notes": ["Elastic constants in GPa (atoms relaxed under strains of about 1%, x along a and y in the plane of a and b): C₁₁ = 239, C₁₂ = 81.2, C₁₃ = 82.2, C₂₂ = 374, C₂₃ = 105, C₃₃ = 342, C₄₄ = 29.4, C₅₅ = 99.7, C₆₆ = 87.4, C₁₅ = 39.3, C₂₅ = 8.0, C₃₅ = −7.6, C₄₆ = 21.0.", "A polycrystal, by Hill's mean: bulk modulus 160 GPa, shear modulus 74.1 GPa, Young's modulus 192 GPa, Poisson's ratio 0.30. The crystal is so anisotropic that the mean is only a rough guide, since Reuss's and Voigt's bounds put the shear modulus between 59.0 and 89.1 GPa."]}, "run_times": {"this_calculation": ["The learned potential PET-OMat, finite-difference Hessian to precondition DFT's relaxation, 9 runs (16 atoms): 10 to 17 s each on 4 vCPUs, summing to 2.0 min.", "VASP, BEEF-vdW relaxation in a fixed cell for the elastic constants, 9 runs (16 atoms, 120 k-points): from 73 s (2 steps) to 4.6 min (3 steps) on 32 vCPUs, summing to 25 min.", "Together these used 13 vCPU-hours."]}}